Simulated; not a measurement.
{"formula": "LaMg2Ga2", "space_group": "I4/mmm", "property": "orbital make-up of the electronic states", "method": {"name": "r²SCAN, with Löwdin's projections of the states", "program": "our DFT code", "known_error": "In our tests on 61 crystals, our DFT code and VASP agreed within 0.05 eV on a centre and 1 point on a share nine times in ten, but another choice of orbitals often changes a share by 10 to 60% of itself, and typically moves a centre by 0.1 eV, or by 0.3 for an early metal's d and 0.7 for a metal's p."}, "notes": ["Our DFT code projects the states on free atoms' orbitals, made orthogonal by Löwdin's method, and our own script averages over energy, so counts and shares are approximate.", "A shell's centre is the mean energy of the middle 80% of its filled states, over all its element's atoms, and its marks are the means around their 10% and 90% points. Its count includes its share of the bonds, so a formally empty shell has one too.", "Energies are from the Fermi level, and states are counted down to −12 eV, or −17 for La 5d, Ga 4s and Ga 4p. A shell may have gaps between its marks, so its centre is a mean and needn't be a level. Weight in a distant band can pull a mark far out, and the centre too.", "Densities of states are of both spins, and are converged to about 5%, except beside narrow peaks and in dips. Those at the Fermi level are averaged over about 0.1 eV, so beside a steep edge they take in its tail.", "The rest of the states lies in shells that aren't named, such as most elements' outer s, or in no orbital, as between the atoms. Most metals' empty p shells aren't projected on, so their neighbours' counts and shares take in part of that weight.", "The d shell of La is wide enough to take in part of the neighbours' states, so its weight in the filled states and at the Fermi level can be too high.", "The f shell of La is empty in the free atom, so its count is mixed in from other states, and its weight in the filled states and at the Fermi level depends much on the projection."], "values": {"filled_shells": {"La 5d": {"electrons_per_atom": 2.2, "centre_eV": -1.81, "lower_mark_eV": -6.1, "upper_mark_eV": -0.3}, "La 4f": {"electrons_per_atom": 0.1, "centre_eV": -1.26, "lower_mark_eV": -4.0, "upper_mark_eV": -0.2}, "Ga 4s": {"electrons_per_atom": 1.3, "centre_eV": -6.41, "lower_mark_eV": -7.9, "upper_mark_eV": -2.8}, "Ga 4p": {"electrons_per_atom": 2.9, "centre_eV": -1.95, "lower_mark_eV": -4.9, "upper_mark_eV": -0.6}}, "states_at_the_fermi_level_per_eV_per_atom": 0.33, "mean_states_per_eV_per_atom_in_ranges_from_the_fermi_level": {"−1.5 to 0 eV": 0.62, "−0.3 to 0 eV": 0.35, "0 to 0.3 eV": 0.31, "0 to 1.5 eV": 0.43}, "shares_at_the_fermi_level_percent": {"La 5d": 44, "Ga 4p": 40, "La 4f": 4, "Ga 4s": 2, "the rest": 11}, "states_at_the_fermi_level_per_eV_per_atom_of_its_element": {"La 5d": 0.71, "La 4f": 0.061, "Ga 4s": 0.015, "Ga 4p": 0.33}}, "structure": {"cell": {"a": 4.431, "c": 11.662}, "sites": [["La", "2a", 0, 0, 0], ["Mg", "4d", 0, 0.5, 0.25], ["Ga", "4e", 0, 0, 0.394]], "relaxed_in": "r²SCAN", "starting_structure": "a calculated one from the Open Quantum Materials Database"}, "ground_state": {"method": "r²SCAN", "program": "our DFT code", "energy_above_hull_meV_per_atom": 0, "magnetic_order": "none"}, "notes_on_the_results": {"notes": ["Within 1.5 eV of the Fermi level the density of states, per eV and atom and averaged over about 0.1 eV, is highest (0.91) at −1.00 eV. It stays above half of that from −1.68 to −0.48 eV, which reaches beyond those 1.5 eV. Within 1.5 eV of the Fermi level it is lowest (0.31) at +0.15 eV."]}, "run_times": {"this_property": ["Our DFT code, r²SCAN single point with density of states (5 atoms, 9×9×9 k-mesh, 16×16×16 k-mesh for the density of states): 30 s on 4 vCPUs (AMD EPYC)."]}}